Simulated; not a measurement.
{"material": "amorphous Nb₀.₉Al₀.₁O₂.₄ on Ge", "family": "amorphous insulators on silicon, germanium and other cubic channels", "design": {"channel": "Ge", "host": "Nb", "guest": "Al", "share": 0.1, "nitrogen": 0}, "what": "one periodic stack of amorphous Nb₀.₉Al₀.₁O₂.₄ and Ge(001), with two interfaces", "formula": "Al4Nb34Ge88O107", "method": "A stack is periodic, with two abrupt interfaces on Ge(001), and has no native oxide, interlayer, hydrogen or fixed charge. The insulator has just enough extra anions to take the electrons of the faces' cut bonds. The insulator was melted and quenched between the faces by the learned potential PET-MAD, with every mass set to 25 u, under restraints that keep the channel whole, its back bonds free of anions, the anions apart and the film unpolarised. Then r²SCAN relaxed it for up to about eight steps at one k-point, with the channel's inner planes held, and lined up the two sides by the potentials at their atoms. The insulator's edges are medians over 6 cells of the glass alone, which PET-MAD quenched and r²SCAN relaxed. They are from PBE0 with 1/ε∞ of exact exchange, in one snapshot of PET-MAD's zero-point and 300 K vibrations. The channel's edges are HSE06's at r²SCAN's lattice, with the valence edge raised as spin–orbit coupling raises r²SCAN's. The code is our DFT code, but for the channel's lattice and spin–orbit shift and the glass's ε∞, which are VASP's.", "check_against_measurements": {"summary": "This method failed its check, against internal photoemission from one group on 12 channels and photoemission from seven groups on silicon. Between channels, a change in the insulator's conduction edge over the channel's valence edge was 0.68 eV off (root mean square), where 0.5 was allowed and predicting no change gives 0.70. A change of insulator was 0.69 eV off for electrons, against 0.64, and 0.87 for holes, against 0.92. Without silica, both were about twice as far off as predicting no change. Against internal photoemission, the conduction edges of insulators other than silica lay 0.5 eV too low on silicon, on average, and 0.5 eV too high on germanium. Barriers for holes were 0.7 eV too high on average, and Al₂O₃'s and HfO₂'s on silicon 0.9 to 2.3 eV too high. Nine of the alloy channels weren't compared, SiGe among them. The channel's gap, which the barrier for electrons subtracts, is unchecked, as are the density, the permittivity and the bonds.", "properties": {}}, "caveats": ["The potential feels no long-range field, and it sets where the ions near the interface end up, and so the interface's dipole. Melting eight pairs again in r²SCAN moved their mean barriers by up to 0.7 eV, and the standard errors leave that out.", "A stack has a gap if r²SCAN gives it over 0.3 eV at its one k-point. The others are averaged in, and the mean is unsound if they are the majority.", "By our own rule, a cell is partly crystallised if its cations' strongest Bragg peak is over half a perfect crystal's. Glassy ones have 0.15 to 0.4 of it, and some lie between.", "The hybrid's gaps of these glasses can miss those of real films by about 2 eV either way. Silica's is 9.9 eV against a measured 8.9 (Afanas'ev and Stesmans, 2000)."], "this_stack": {"electron_barrier_ev": 1.228, "hole_barrier_ev": 3.507, "r2scan_gap_at_one_k_point_ev": 0.742}, "mean_of_all_stacks": {"electron_barrier_ev": 1.015, "hole_barrier_ev": 3.721, "percent_with_a_gap": 70.0}, "partly_crystallised": false, "strongest_bragg_peak_of_the_cations": 0.244, "mean_atom_of_the_channel_faces": {"bonds_to_insulator_anions": 2.062, "bonds_to_insulator_cations": 0.0, "bonds_along_the_face": 0.0, "share_with_under_four_bonds": 0.0}, "largest_force_left_ev_angstrom": 0.168, "quench_ps": 13.8, "structure_from_learned_potential": {"lattice_angstrom": [[11.361, 0.0, 0.0], [0.0, 11.361, 0.0], [0.0, 0.0, 40.213]], "sites_fractional": [["Ge", 0.0444, 0.0507, 0.3551], ["Ge", 0.2642, 0.2654, 0.3495], ["Ge", 0.9784, 0.491, 0.3577], ["Ge", 0.2624, 0.7778, 0.3556], ["Ge", 0.4774, 0.9757, 0.3541], ["Ge", 0.7778, 0.277, 0.355], ["Ge", 0.4862, 0.4879, 0.3496], ["Ge", 0.7008, 0.7071, 0.3553], ["Ge", 0.1225, 0.3858, 0.3196], ["Ge", 0.3803, 0.1241, 0.3179], ["Ge", 0.1251, 0.8891, 0.3196], ["Ge", 0.366, 0.6288, 0.3192], ["Ge", 0.6284, 0.3718, 0.3183], ["Ge", 0.8849, 0.1335, 0.3199], ["Ge", 0.6192, 0.8658, 0.3194], ["Ge", 0.8644, 0.6253, 0.3206], ["Ge", 0.0025, 0.2555, 0.283], ["Ge", 0.2525, 0.0018, 0.2826], ["Ge", 0.998, 0.7526, 0.2857], ["Ge", 0.2471, 0.5038, 0.2832], ["Ge", 0.5039, 0.2484, 0.283], ["Ge", 0.752, 0.9998, 0.2859], ["Ge", 0.496, 0.7485, 0.2828], ["Ge", 0.7507, 0.4994, 0.2829], ["Ge", 0.125, 0.125, 0.2472], ["Ge", 0.375, 0.375, 0.2472], ["Ge", 0.125, 0.625, 0.2472], ["Ge", 0.375, 0.875, 0.2472], ["Ge", 0.625, 0.125, 0.2472], ["Ge", 0.875, 0.375, 0.2472], ["Ge", 0.625, 0.625, 0.2472], ["Ge", 0.875, 0.875, 0.2472], ["Ge", 0.0, 0.0, 0.2119], ["Ge", 0.25, 0.25, 0.2119], ["Ge", 0.0, 0.5, 0.2119], ["Ge", 0.25, 0.75, 0.2119], ["Ge", 0.5, 0.0, 0.2119], ["Ge", 0.75, 0.25, 0.2119], ["Ge", 0.5, 0.5, 0.2119], ["Ge", 0.75, 0.75, 0.2119], ["Ge", 0.125, 0.375, 0.1766], ["Ge", 0.375, 0.125, 0.1766], ["Ge", 0.125, 0.875, 0.1766], ["Ge", 0.375, 0.625, 0.1766], ["Ge", 0.625, 0.375, 0.1766], ["Ge", 0.875, 0.125, 0.1766], ["Ge", 0.625, 0.875, 0.1766], ["Ge", 0.875, 0.625, 0.1766], ["Ge", 0.0, 0.25, 0.1413], ["Ge", 0.25, 0.0, 0.1413], ["Ge", 0.0, 0.75, 0.1413], ["Ge", 0.25, 0.5, 0.1413], ["Ge", 0.5, 0.25, 0.1413], ["Ge", 0.75, 0.0, 0.1413], ["Ge", 0.5, 0.75, 0.1413], ["Ge", 0.75, 0.5, 0.1413], ["Ge", 0.125, 0.125, 0.1059], ["Ge", 0.375, 0.375, 0.1059], ["Ge", 0.125, 0.625, 0.1059], ["Ge", 0.375, 0.875, 0.1059], ["Ge", 0.625, 0.125, 0.1059], ["Ge", 0.875, 0.375, 0.1059], ["Ge", 0.625, 0.625, 0.1059], ["Ge", 0.875, 0.875, 0.1059], ["Ge", 0.9962, 0.0019, 0.0718], ["Ge", 0.2589, 0.2444, 0.0697], ["Ge", 0.0056, 0.4961, 0.0725], ["Ge", 0.2464, 0.7538, 0.0687], ["Ge", 0.5102, 0.9921, 0.0691], ["Ge", 0.7409, 0.259, 0.0715], ["Ge", 0.497, 0.5045, 0.0679], ["Ge", 0.7475, 0.7528, 0.0699], ["Ge", 0.1343, 0.376, 0.0375], ["Ge", 0.3919, 0.1236, 0.0341], ["Ge", 0.1134, 0.8833, 0.034], ["Ge", 0.3773, 0.6359, 0.0314], ["Ge", 0.6248, 0.3811, 0.0322], ["Ge", 0.8671, 0.1282, 0.0406], ["Ge", 0.6264, 0.8651, 0.029], ["Ge", 0.8839, 0.6275, 0.0403], ["Ge", 0.9769, 0.2713, 0.0088], ["Ge", 0.2541, 0.0037, 0.0022], ["Ge", 0.0114, 0.7276, 0.0004], ["Ge", 0.2286, 0.519, 1.0], ["Ge", 0.54, 0.2233, 0.9966], ["Ge", 0.7572, 0.0169, 0.9991], ["Ge", 0.4453, 0.7958, 0.9898], ["Ge", 0.7766, 0.502, 0.0027], ["O", 0.0024, 0.9701, 0.7406], ["Nb", 0.6184, 0.792, 0.7146], ["Nb", 0.5712, 0.3982, 0.9294], ["O", 0.8565, 0.2563, 0.823], ["Nb", 0.7608, 0.3424, 0.7099], ["Nb", 0.9042, 0.3324, 0.9375], ["Nb", 0.5434, 0.8763, 0.8385], ["O", 0.9822, 0.395, 0.6321], ["O", 0.0631, 0.2154, 0.8558], ["O", 0.5359, 0.031, 0.3911], ["O", 0.4206, 0.7145, 0.952], ["O", 0.1093, 0.6126, 0.9885], ["O", 0.6232, 0.2757, 0.8055], ["O", 0.523, 0.5044, 0.7522], ["O", 0.3031, 0.7392, 0.6003], ["O", 0.9731, 0.975, 0.3866], ["Nb", 0.6605, 0.0916, 0.4186], ["O", 0.3465, 0.2688, 0.7342], ["O", 0.8423, 0.1122, 0.7359], ["O", 0.7445, 0.9126, 0.7402], ["O", 0.0465, 0.0343, 0.918], ["Nb", 0.869, 0.847, 0.8524], ["Nb", 0.9056, 0.6328, 0.7958], ["Nb", 0.397, 0.4634, 0.8616], ["O", 0.2192, 0.4958, 0.7563], ["O", 0.8712, 0.8466, 0.9027], ["Nb", 0.0808, 0.6793, 0.4237], ["Nb", 0.7672, 0.3711, 0.8062], ["Nb", 0.2088, 0.8792, 0.8504], ["O", 0.8484, 0.0019, 0.963], ["O", 0.2127, 0.0373, 0.8312], ["O", 0.6234, 0.7244, 0.7591], ["O", 0.4089, 0.1362, 0.7894], ["O", 0.5617, 0.5088, 0.8883], ["O", 0.0923, 0.8493, 0.6226], ["O", 0.1934, 0.8378, 0.5401], ["Nb", 0.8799, 0.9753, 0.7721], ["O", 0.3835, 0.8909, 0.8457], ["O", 0.8495, 0.4814, 0.6957], ["O", 0.9866, 0.2152, 0.9681], ["O", 0.5455, 0.6627, 0.6961], ["O", 0.9081, 0.4708, 0.7958], ["Nb", 0.5519, 0.6095, 0.7856], ["O", 0.2211, 0.7332, 0.7518], ["O", 0.6998, 0.0216, 0.9127], ["O", 0.7582, 0.7251, 0.692], ["O", 0.199, 0.7359, 0.3956], ["O", 0.3004, 0.8592, 0.9911], ["O", 0.3985, 0.6712, 0.7893], ["Nb", 0.2881, 0.854, 0.7283], ["O", 0.0629, 0.6389, 0.7997], ["O", 0.6152, 0.9416, 0.6899], ["O", 0.1005, 0.2999, 0.923], ["Nb", 0.269, 0.4074, 0.7202], ["Al", 0.5241, 0.5184, 0.7079], ["O", 0.1945, 0.2414, 0.7966], ["O", 0.9782, 0.4784, 0.9238], ["O", 0.1152, 0.6403, 0.5577], ["O", 0.0408, 0.868, 0.8524], ["O", 0.4481, 0.842, 0.7258], ["Nb", 0.6842, 0.0578, 0.7175], ["Nb", 0.9098, 0.6743, 0.7016], ["O", 0.7096, 0.5603, 0.8032], ["Nb", 0.2145, 0.1955, 0.8417], ["O", 0.507, 0.2704, 0.9566], ["Nb", 0.1678, 0.775, 0.5859], ["O", 0.2229, 0.7495, 0.8252], ["O", 0.7752, 0.9779, 0.4275], ["O", 0.2013, 0.6396, 0.923], ["O", 0.2618, 0.9952, 0.7523], ["Al", 0.8674, 0.8847, 0.4052], ["O", 0.6825, 0.8178, 0.947], ["O", 0.0251, 0.5517, 0.3979], ["O", 0.1222, 0.662, 0.4687], ["O", 0.3743, 0.3775, 0.366], ["O", 0.2196, 0.8688, 0.6868], ["O", 0.9316, 0.2726, 0.6968], ["O", 0.7402, 0.0623, 0.7952], ["O", 0.6143, 0.2528, 0.89], ["O", 0.3665, 0.2832, 0.8469], ["O", 0.9814, 0.8091, 0.6881], ["O", 0.9026, 0.6648, 0.7485], ["O", 0.7103, 0.8916, 0.853], ["O", 0.722, 0.2179, 0.3918], ["O", 0.6248, 0.4139, 0.6957], ["O", 0.5141, 0.4978, 0.8291], ["Nb", 0.2387, 0.6174, 0.7925], ["O", 0.4663, 0.0706, 0.9132], ["Nb", 0.7992, 0.7176, 0.9368], ["O", 0.5807, 0.7107, 0.835], ["O", 0.5008, 0.8319, 0.898], ["O", 0.8855, 0.3906, 0.9889], ["Nb", 0.5871, 0.1149, 0.7977], ["O", 0.2281, 0.0945, 0.9665], ["O", 0.3183, 0.6347, 0.5146], ["O", 0.7073, 0.194, 0.6907], ["O", 0.884, 0.033, 0.8656], ["O", 0.5434, 0.5035, 0.9595], ["O", 0.7515, 0.4354, 0.8519], ["O", 0.2447, 0.8549, 0.897], ["Al", 0.9395, 0.1397, 0.8382], ["O", 0.9388, 0.758, 0.9628], ["Nb", 0.1804, 0.6919, 0.5164], ["O", 0.5771, 0.1121, 0.7476], ["O", 0.1555, 0.1561, 0.3688], ["Nb", 0.1561, 0.1456, 0.9267], ["O", 0.6068, 0.1439, 0.4554], ["O", 0.7654, 0.5949, 0.9678], ["O", 0.8756, 0.1996, 0.9114], ["O", 0.9709, 0.0607, 0.802], ["O", 0.7456, 0.3767, 0.9362], ["O", 0.7754, 0.7806, 0.3866], ["O", 0.3791, 0.486, 0.6968], ["O", 0.9657, 0.7862, 0.4268], ["Nb", 0.1515, 0.4784, 0.922], ["O", 0.2214, 0.4473, 0.883], ["O", 0.0307, 0.586, 0.679], ["O", 0.3718, 0.8751, 0.3704], ["O", 0.8787, 0.3821, 0.3718], ["O", 0.8779, 0.8347, 0.7998], ["O", 0.4225, 0.3558, 0.9012], ["O", 0.848, 0.679, 0.843], ["Nb", 0.4772, 0.1905, 0.8807], ["Nb", 0.8653, 0.0274, 0.9154], ["Nb", 0.279, 0.1559, 0.7636], ["Nb", 0.3389, 0.7281, 0.9115], ["O", 0.7443, 0.6386, 0.8979], ["O", 0.7591, 0.3531, 0.7553], ["O", 0.4997, 0.9332, 0.9699], ["O", 0.2629, 0.1479, 0.8911], ["O", 0.6563, 0.1261, 0.985], ["O", 0.3739, 0.6252, 0.8779], ["O", 0.5505, 0.9305, 0.7969], ["O", 0.1281, 0.1811, 0.7336], ["O", 0.5946, 0.5969, 0.369], ["O", 0.0418, 0.0384, 0.6746], ["O", 0.5348, 0.0829, 0.8456], ["O", 0.1583, 0.3735, 0.6884], ["Al", 0.086, 0.8906, 0.665], ["Nb", 0.5618, 0.9417, 0.9269], ["Nb", 0.0012, 0.1166, 0.713], ["O", 0.2439, 0.4443, 0.9611], ["Nb", 0.9999, 0.4194, 0.6735], ["Nb", 0.674, 0.5765, 0.8574], ["O", 0.2836, 0.5062, 0.8237]]}, "structure_after_r2scan": {"lattice_angstrom": [[11.361, 0.0, 0.0], [0.0, 11.361, 0.0], [0.0, 0.0, 40.213]], "sites_fractional": [["Ge", 0.0434, 0.0489, 0.3536], ["Ge", 0.2626, 0.2634, 0.3479], ["Ge", 0.9761, 0.4876, 0.3547], ["Ge", 0.2642, 0.7775, 0.3532], ["Ge", 0.4787, 0.9749, 0.3525], ["Ge", 0.7768, 0.2738, 0.353], ["Ge", 0.4874, 0.4886, 0.3479], ["Ge", 0.7021, 0.7076, 0.3537], ["Ge", 0.1221, 0.385, 0.3186], ["Ge", 0.381, 0.1232, 0.3174], ["Ge", 0.1254, 0.8882, 0.3189], ["Ge", 0.3661, 0.6285, 0.3183], ["Ge", 0.6282, 0.3705, 0.3176], ["Ge", 0.8848, 0.1323, 0.3189], ["Ge", 0.6195, 0.8656, 0.3186], ["Ge", 0.8642, 0.6248, 0.3197], ["Ge", 0.0021, 0.2547, 0.2821], ["Ge", 0.2525, 0.0013, 0.2819], ["Ge", 0.9981, 0.7521, 0.2847], ["Ge", 0.2473, 0.5029, 0.2823], ["Ge", 0.5032, 0.2482, 0.2822], ["Ge", 0.752, 0.9992, 0.2848], ["Ge", 0.4962, 0.7485, 0.282], ["Ge", 0.7504, 0.4988, 0.2821], ["Ge", 0.125, 0.125, 0.2472], ["Ge", 0.375, 0.375, 0.2472], ["Ge", 0.125, 0.625, 0.2472], ["Ge", 0.375, 0.875, 0.2472], ["Ge", 0.625, 0.125, 0.2472], ["Ge", 0.875, 0.375, 0.2472], ["Ge", 0.625, 0.625, 0.2472], ["Ge", 0.875, 0.875, 0.2472], ["Ge", 0.0, 0.0, 0.2119], ["Ge", 0.25, 0.25, 0.2119], ["Ge", 0.0, 0.5, 0.2119], ["Ge", 0.25, 0.75, 0.2119], ["Ge", 0.5, 0.0, 0.2119], ["Ge", 0.75, 0.25, 0.2119], ["Ge", 0.5, 0.5, 0.2119], ["Ge", 0.75, 0.75, 0.2119], ["Ge", 0.125, 0.375, 0.1766], ["Ge", 0.375, 0.125, 0.1766], ["Ge", 0.125, 0.875, 0.1766], ["Ge", 0.375, 0.625, 0.1766], ["Ge", 0.625, 0.375, 0.1766], ["Ge", 0.875, 0.125, 0.1766], ["Ge", 0.625, 0.875, 0.1766], ["Ge", 0.875, 0.625, 0.1766], ["Ge", 0.0, 0.25, 0.1413], ["Ge", 0.25, 0.0, 0.1413], ["Ge", 0.0, 0.75, 0.1413], ["Ge", 0.25, 0.5, 0.1413], ["Ge", 0.5, 0.25, 0.1413], ["Ge", 0.75, 0.0, 0.1413], ["Ge", 0.5, 0.75, 0.1413], ["Ge", 0.75, 0.5, 0.1413], ["Ge", 0.125, 0.125, 0.1059], ["Ge", 0.375, 0.375, 0.1059], ["Ge", 0.125, 0.625, 0.1059], ["Ge", 0.375, 0.875, 0.1059], ["Ge", 0.625, 0.125, 0.1059], ["Ge", 0.875, 0.375, 0.1059], ["Ge", 0.625, 0.625, 0.1059], ["Ge", 0.875, 0.875, 0.1059], ["Ge", 0.9976, 0.9993, 0.0716], ["Ge", 0.2571, 0.2462, 0.0698], ["Ge", 0.005, 0.4956, 0.0729], ["Ge", 0.2484, 0.7495, 0.068], ["Ge", 0.5082, 0.9935, 0.0685], ["Ge", 0.7445, 0.255, 0.0715], ["Ge", 0.4967, 0.5016, 0.0687], ["Ge", 0.7481, 0.7524, 0.0699], ["Ge", 0.131, 0.3761, 0.0369], ["Ge", 0.3876, 0.1256, 0.0331], ["Ge", 0.1108, 0.8769, 0.0336], ["Ge", 0.38, 0.627, 0.0302], ["Ge", 0.6226, 0.3759, 0.0333], ["Ge", 0.8698, 0.1247, 0.0395], ["Ge", 0.6292, 0.8657, 0.0287], ["Ge", 0.8823, 0.6236, 0.0399], ["Ge", 0.9759, 0.2702, 0.0085], ["Ge", 0.259, 0.9913, 0.0028], ["Ge", 0.0112, 0.7205, 0.0001], ["Ge", 0.2268, 0.5155, 0.9998], ["Ge", 0.539, 0.2216, 0.997], ["Ge", 0.7539, 0.0174, 0.9988], ["Ge", 0.4598, 0.7864, 0.9896], ["Ge", 0.7725, 0.4936, 0.0044], ["O", 0.0041, 0.9366, 0.7377], ["Nb", 0.6204, 0.755, 0.7115], ["Nb", 0.5618, 0.3858, 0.9258], ["O", 0.8607, 0.2266, 0.8201], ["Nb", 0.7654, 0.3054, 0.7079], ["Nb", 0.8866, 0.3108, 0.9381], ["Nb", 0.5503, 0.84, 0.8377], ["O", 0.9711, 0.3494, 0.6281], ["O", 0.0711, 0.1814, 0.8517], ["O", 0.5357, 0.0303, 0.3896], ["O", 0.4, 0.7271, 0.95], ["O", 0.1165, 0.6166, 0.9863], ["O", 0.6277, 0.2423, 0.8033], ["O", 0.5246, 0.4696, 0.7482], ["O", 0.2772, 0.6611, 0.6013], ["O", 0.9703, 0.9761, 0.3852], ["Nb", 0.6609, 0.0904, 0.4171], ["O", 0.3482, 0.2352, 0.7299], ["O", 0.8439, 0.079, 0.7328], ["O", 0.7459, 0.879, 0.7371], ["O", 0.0424, 0.0152, 0.9183], ["Nb", 0.8784, 0.8189, 0.8524], ["Nb", 0.9041, 0.6059, 0.7914], ["Nb", 0.3939, 0.4416, 0.8564], ["O", 0.225, 0.4655, 0.7517], ["O", 0.8728, 0.8255, 0.9013], ["Nb", 0.0829, 0.6734, 0.4204], ["Nb", 0.7706, 0.3423, 0.804], ["Nb", 0.2177, 0.8582, 0.8436], ["O", 0.8413, 0.9949, 0.9617], ["O", 0.2117, 0.0027, 0.8182], ["O", 0.6258, 0.6867, 0.7555], ["O", 0.4104, 0.1065, 0.7865], ["O", 0.5713, 0.4856, 0.8806], ["O", 0.0895, 0.8199, 0.6187], ["O", 0.2163, 0.7897, 0.5403], ["Nb", 0.8809, 0.9399, 0.7692], ["O", 0.3848, 0.8604, 0.8417], ["O", 0.8544, 0.446, 0.6944], ["O", 0.9896, 0.2184, 0.967], ["O", 0.5534, 0.6244, 0.6922], ["O", 0.9064, 0.4419, 0.7914], ["Nb", 0.5496, 0.5716, 0.7824], ["O", 0.2191, 0.7012, 0.7461], ["O", 0.6982, 0.0018, 0.9095], ["O", 0.7625, 0.6946, 0.6877], ["O", 0.202, 0.7299, 0.3926], ["O", 0.3279, 0.8526, 0.004], ["O", 0.3988, 0.639, 0.7849], ["Nb", 0.2905, 0.8203, 0.7228], ["O", 0.0615, 0.607, 0.7955], ["O", 0.6162, 0.9067, 0.6873], ["O", 0.1744, 0.2471, 0.9236], ["Nb", 0.2717, 0.3742, 0.7155], ["Al", 0.5289, 0.4808, 0.704], ["O", 0.1974, 0.2142, 0.7914], ["O", 0.996, 0.4212, 0.9209], ["O", 0.0891, 0.615, 0.5531], ["O", 0.0428, 0.8465, 0.8495], ["O", 0.45, 0.8012, 0.721], ["Nb", 0.6845, 0.0232, 0.7144], ["Nb", 0.9109, 0.6395, 0.697], ["O", 0.7094, 0.531, 0.8015], ["Nb", 0.2197, 0.1584, 0.8354], ["O", 0.5022, 0.2723, 0.9573], ["Nb", 0.1607, 0.7307, 0.5838], ["O", 0.219, 0.7324, 0.817], ["O", 0.7752, 0.9767, 0.4265], ["O", 0.2042, 0.5967, 0.92], ["O", 0.2716, 0.9634, 0.7459], ["Al", 0.8676, 0.8836, 0.4042], ["O", 0.6776, 0.7993, 0.9435], ["O", 0.0272, 0.5477, 0.3941], ["O", 0.1248, 0.6507, 0.4652], ["O", 0.3737, 0.3773, 0.3627], ["O", 0.2241, 0.838, 0.6815], ["O", 0.933, 0.2385, 0.6936], ["O", 0.7414, 0.0301, 0.7911], ["O", 0.6207, 0.2354, 0.8852], ["O", 0.3623, 0.2501, 0.8441], ["O", 0.9891, 0.7723, 0.6853], ["O", 0.9033, 0.6321, 0.7444], ["O", 0.7169, 0.8609, 0.8495], ["O", 0.7208, 0.2168, 0.39], ["O", 0.6313, 0.377, 0.6925], ["O", 0.4951, 0.4553, 0.8204], ["Nb", 0.2353, 0.59, 0.787], ["O", 0.4674, 0.0635, 0.9118], ["Nb", 0.7965, 0.699, 0.9371], ["O", 0.5834, 0.6742, 0.8332], ["O", 0.5069, 0.8199, 0.8927], ["O", 0.8732, 0.3797, 0.9888], ["Nb", 0.5897, 0.0826, 0.7947], ["O", 0.2508, 0.0297, 0.9594], ["O", 0.2972, 0.569, 0.5143], ["O", 0.7094, 0.1578, 0.6878], ["O", 0.8851, 0.0101, 0.8645], ["O", 0.5223, 0.5121, 0.9466], ["O", 0.7638, 0.4099, 0.8495], ["O", 0.2383, 0.8196, 0.892], ["Al", 0.943, 0.1095, 0.8354], ["O", 0.9327, 0.7452, 0.9625], ["Nb", 0.1758, 0.6552, 0.5138], ["O", 0.5775, 0.078, 0.7449], ["O", 0.1542, 0.1553, 0.3666], ["Nb", 0.1857, 0.0873, 0.9202], ["O", 0.6053, 0.1443, 0.4535], ["O", 0.7562, 0.5804, 0.9679], ["O", 0.8715, 0.1802, 0.9112], ["O", 0.9684, 0.0268, 0.7996], ["O", 0.7328, 0.3669, 0.9356], ["O", 0.7742, 0.7815, 0.3853], ["O", 0.3839, 0.449, 0.692], ["O", 0.9693, 0.7822, 0.4234], ["Nb", 0.1668, 0.4256, 0.9207], ["O", 0.2254, 0.417, 0.8793], ["O", 0.0206, 0.5526, 0.6694], ["O", 0.3725, 0.8745, 0.3683], ["O", 0.8775, 0.3794, 0.3691], ["O", 0.8794, 0.8001, 0.796], ["O", 0.4255, 0.3343, 0.8963], ["O", 0.8574, 0.6521, 0.841], ["Nb", 0.4874, 0.1678, 0.8758], ["Nb", 0.8648, 0.0065, 0.9142], ["Nb", 0.2823, 0.1229, 0.7595], ["Nb", 0.3267, 0.6972, 0.9094], ["O", 0.76, 0.613, 0.8972], ["O", 0.7591, 0.3192, 0.7532], ["O", 0.5041, 0.9243, 0.9675], ["O", 0.264, 0.0684, 0.8789], ["O", 0.6583, 0.1304, 0.9841], ["O", 0.3787, 0.5976, 0.8748], ["O", 0.5549, 0.8976, 0.7963], ["O", 0.1298, 0.1466, 0.7301], ["O", 0.595, 0.5974, 0.3666], ["O", 0.0409, 0.004, 0.6715], ["O", 0.541, 0.0539, 0.8429], ["O", 0.1572, 0.3436, 0.6846], ["Al", 0.0873, 0.8579, 0.6609], ["Nb", 0.5593, 0.9261, 0.924], ["Nb", 0.002, 0.0823, 0.7099], ["O", 0.2463, 0.4282, 0.9631], ["Nb", 0.9981, 0.3845, 0.6685], ["Nb", 0.6933, 0.5551, 0.8561], ["O", 0.2729, 0.4857, 0.8205]]}, "definitions": "The barrier for holes is the channel's valence edge less the insulator's, and that for electrons is the insulator's conduction edge less the channel's. By our own rule, the glass's valence edge passes over one filled level for every 20 anions, which in oxides usually puts it 0.2 to 0.7 eV under the highest, and with nitrogen can put it further. Its conduction edge passes over up to as many empty levels that are spread over fewer than ten atoms.", "run_times": ["r²SCAN and HSE06 on the channel's crystal in our DFT code (8 atoms): 44 s on 16 vCPUs (Intel Xeon).", "melt, quench and vibrations of the glass with PET-MAD, 6 runs (102 atoms): 1,402 to 2,180 s each on 4 vCPUs (AMD EPYC).", "r²SCAN relaxation of the glass in our DFT code, 6 runs (102 atoms): 174 to 1,583 s each on 16 vCPUs (AMD EPYC, Intel Xeon).", "levels of the glass in our DFT code, once with HSE06 and twice with dielectric-dependent PBE0, 6 runs (102 atoms): 289 to 652 s each on 16 vCPUs (AMD EPYC, Intel Xeon).", "melt and quench of the insulator on the channel with PET-MAD, 10 runs (233 atoms): 970 to 1,464 s each on 16 vCPUs (AMD EPYC).", "r²SCAN relaxation of the stack in our DFT code, 10 runs (233 atoms): 379 to 1,025 s each on 16 vCPUs (AMD EPYC, Intel Xeon)."]}